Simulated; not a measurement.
{"formula": "GaAl2Sb3", "space_group": "Cc", "property": "Pockels effect", "method": {"name": "r²SCAN perturbation theory for χ⁽²⁾, the Raman tensors and the Born charges, and r²SCAN+rVV10 finite displacements for the vibrations at Γ, in a clamped cell at 0 K and at low optical frequency", "program": "The DFT code, with our own scripts for combining those by Veithen, Gonze and Ghosez's formula", "known_error": "In our tests on three crystals whose gaps in r²SCAN are under 1.5 eV, CdSe's r was 0.9 times the measured one, GaAs's 1.4 times, and CuCl's had the wrong sign."}, "notes": ["r is in Voigt's notation, with x along a, y along b and z normal to both. Symmetry gives the entries that aren't listed, and all change sign in the inverted crystal.", "Each largest value is over all polarisations of the light and directions of the field. The field's sense, which isn't given, is the one that makes r positive, and its parts' signs follow that.", "A field E changes the refractive index n by −n³rE/2.", "The electrons' and the ions' parts are given for the six largest entries only.", "The values leave out spin–orbit coupling.", "The remaining notes are on the crystal's structure and ground state.", "The gap in r²SCAN+rVV10 is typically 20 to 30% too narrow, by our tests.", "With spin–orbit coupling a gap in r²SCAN+rVV10 is usually too narrow, so it needn't be nearer the real one than the gap without."], "structure": {"cell": {"a": 7.518, "b": 13.024, "c": 7.519, "beta": 109.38}, "sites": [["Ga", "4a", 0, 0.0828, 0], ["Al", "4a", -0.0003, 0.2496, 0.5], ["Al", "4a", 0.0005, 0.4165, 1.0003], ["Sb", "4a", 0.1244, 0.0826, 0.3736], ["Sb", "4a", 0.1244, 0.2489, 0.8752], ["Sb", "4a", 0.1266, 0.4166, 0.3756]], "relaxed_in": "r²SCAN+rVV10", "starting_structure": "a calculated one from the Alexandria database"}, "values": {"largest_r_pm_per_V": 3.14, "largest_n3r_pm_per_V": 122, "largest_n3r_over_the_permittivity_along_the_field_pm_per_V": 9.56, "of_the_largest_r": {"light_polarised": "along z", "field": "along z", "electrons_part_pm_per_V": 3.89, "ions_part_pm_per_V": -0.75, "clamped_permittivity_along_the_field": 12.8, "vibrations_that_give_most": [{"frequency_cm-1": 317, "part_pm_per_V": -0.42, "kinetic_energy": "84% on Al and 16% on Sb"}, {"frequency_cm-1": 213, "part_pm_per_V": -0.24, "kinetic_energy": "60% on Ga and 40% on Sb"}, {"frequency_cm-1": 319, "part_pm_per_V": -0.09, "kinetic_energy": "87% on Al and 13% on Sb"}]}, "r_pm_per_V": {"r33": -3.14, "r21": -2.15, "r62": -2.15, "r11": 2.14, "r51": 1.52, "r42": 1.51, "r23": 1.5, "r13": 1.49, "r53": -0.01, "r31": 0.01}, "electrons_parts_pm_per_V": {"r33": -3.89, "r21": -2.68, "r62": -2.68, "r11": 2.68, "r51": 1.9, "r42": 1.9}, "ions_parts_pm_per_V": {"r33": 0.75, "r21": 0.53, "r62": 0.53, "r11": -0.54, "r51": -0.38, "r42": -0.38}, "refractive_indices_for_light_polarised": {"along b": 3.383, "at θ = 58° from z and φ = 180° from x": 3.383, "at θ = 32° from z and φ = 0° from x": 3.388}}, "ground_state": {"method": "r²SCAN+rVV10", "program": "dft", "energy_above_hull_meV_per_atom": 3, "magnetic_order": "none"}, "notes_on_the_results": {"notes": ["The electrons' response keeps r²SCAN's own gap, which is about 1.3 eV on its k-mesh, though a mesh can miss the band edges. The cell is clamped, as above its acoustic resonances, so the part that a piezoelectric strain adds is left out.", "The product n³r is largest for about the same light and field as r.", "The ratio of n³r to the clamped permittivity along the field is largest for about the same light and field as r."]}, "run_times": {"this_property": ["r²SCAN DFPT Raman tensors and χ⁽²⁾ with their ground state (12 atoms, 3×3×3 k-mesh, 9×9×9 k-mesh for the density and further k-points of its own for the field's response): 21 min on 16 vCPUs (AMD EPYC).", "r²SCAN+rVV10 finite-difference Γ-point phonons with their ground state (12 atoms, 4×4×4 k-mesh): 3.4 min on 16 vCPUs (AMD EPYC).", "r²SCAN DFPT permittivity and Born charges with their ground state (12 atoms, 4×4×4 k-mesh, 6×6×6 k-mesh for the density and further k-points of its own for the field's response): 4.2 min on 16 vCPUs (AMD EPYC).", "Together these used 7.6 vCPU-hours."]}}